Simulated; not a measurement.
{"formula": "BaLaAuS3", "space_group": "Cmcm", "property": "lattice thermal conductivity", "of": {"temperature_K": 600}, "method": {"name": "the phonons' Boltzmann equation by relaxation times, with three-phonon and isotope scattering, and wave-like tunnelling between branches, on forces from r²SCAN+rVV10", "program": "The DFT code and phono3py 4.13, with our own scripts for the force constants", "known_error": "In our tests near 300 K, some in PBEsol, crystals that were too anharmonic for this method or had imaginary modes came out at 0.3 to 4 times the measured value."}, "notes": ["The crystal is taken as perfectly ordered, and any mixing of its elements on one kind of site, as in a solid solution, would usually lower the conductivity, and greatly if their masses differ widely.", "An element's sites are numbered in the order in which the structure lists them.", "Wavevectors q are in the reciprocal axes of the conventional cell. After ≡ comes the shortest equivalent one.", "The values leave out spin–orbit coupling.", "The remaining notes are on the crystal's structure and ground state.", "The gap in r²SCAN+rVV10 is typically 20 to 30% too narrow, by our tests."], "caution": "Some of these results are doubtful; see the notes after them.", "structure": {"cell": {"a": 4.206, "b": 13.653, "c": 10.687}, "sites": [["Ba", "4c", 0, 0.2531, 0.25], ["La", "4a", 0, 0, 0], ["Au", "4c", 0, 0.5342, 0.25], ["S", "4c", 0, 0.9215, 0.25], ["S", "8f", 0, 0.3591, 0.5608]], "relaxed_in": "r²SCAN+rVV10", "starting_structure": "a calculated one, made by putting other elements into a structure from the Materials Project or the Crystallography Open Database and relaxing it with the learned potential PET-OMat"}, "values": {"conductivity_W_per_m_K": null}, "ground_state": {"method": "r²SCAN+rVV10", "program": "dft", "energy_above_hull_meV_per_atom": 27, "magnetic_order": "none"}, "notes_on_the_results": {"notes": ["The conductivity isn't settled, since the fitted force constants give imaginary phonons, among them one of 5i cm⁻¹ at the zone-boundary point q = (1, 0, 0) ≡ (0, 1, 0) (in the Brillouin zone of Cmcm), moving the atoms mostly along c, with 45% of its kinetic energy on Ba, 25% on La, 15% on S (14% on S2) and 15% on Au, which may be the fit's error or a real instability.", "With the imaginary modes simply left out, phono3py gives 0.44 W/(m K) at 600 K, as a mean over directions, with principal values from 0.30 to 0.54. That is by relaxation times and tunnelling, and without four-phonon scattering. It may be far off, and counts as no value. In our test in DFT, five real crystals with modes of up to 110i cm⁻¹ came out at 0.3 to 1.9 times their measured conductivities.", "Its harmonic spectrum, by frozen waves, leaves it unsettled whether any mode is imaginary. The lowest came out at 6i cm⁻¹ at the zone-boundary point q = (1, 0, 0) ≡ (0, 1, 0)."]}, "run_times": {"this_property": ["Drawing of randomly displaced supercells: 1 s on 4 vCPUs (AMD EPYC).", "r²SCAN+rVV10 single point, 122 runs: from 7 s (36 atoms, 2×2×2 k-mesh) to 54 s (60 atoms, 24 k-points) on 16 vCPUs (AMD EPYC), summing to 33 min.", "r²SCAN DFPT permittivity and Born charges with their ground state (12 atoms, 81 k-points, further k-points of its own for the field's response): 73 s on 4 vCPUs (Intel Xeon 6975P-C).", "phono3py, harmonic phonons, after a fit of force constants to given forces (12 atoms, 750 q-points): 39 s on 16 vCPUs (AMD EPYC).", "phono3py, phonon Boltzmann transport by relaxation times with three-phonon scattering, after a fit of force constants to given forces (12 atoms, 750 q-points): 2.5 min on 16 vCPUs (AMD EPYC).", "Together these used 9.8 vCPU-hours."]}}